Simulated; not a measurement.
{"formula": "LaZrSe3", "space_group": "C2/m", "property": "Bader charges", "method": {"name": "r²SCAN+rVV10, with Bader's analysis of the density", "program": "our DFT code", "known_error": "In our tests on over 100 crystals, our DFT code's and VASP's mean charges of an element differed by 0.01 e in the median, and by about 0.3 e at most, in perchlorates, where our DFT code's match a calculation with all the electrons."}, "notes": ["Sites are numbered by element in the order of the structure's list, and are given only where an element's atoms differ by 0.05 e or more.", "A Bader charge is not an oxidation state: in a salt it's usually smaller, and in an alloy it also counts how the atoms share the space.", "Our own script averages the atoms' charges, and gives any maximum of the density on a bond between two like atoms of a non-metal or metalloid to those atoms.", "Electrons between the atoms, as in an electride, count as an atom's unless the density has a maximum there.", "The remaining notes are on the crystal's structure and ground state.", "r²SCAN+rVV10 can give a metal moments that are too large, or that the real one lacks, and can choose the wrong order."], "caution": "The crystal's structure or ground state is in some doubt; see the notes after the results.", "values": {"mean_charges_e": {"La": 1.74, "Zr": 1.83, "Se": -1.19}, "charges_of_unlike_sites_e": {"Se1": -1.15, "Se2": -1.16, "Se3": -1.26}, "mean_basin_volumes_Å3": {"La": 21.5, "Zr": 14.5, "Se": 31.0}}, "structure": {"cell": {"a": 14.746, "b": 3.953, "c": 10.878, "beta": 125.57}, "sites": [["La", "4i", 0.0852, 0, 0.4128], ["Zr", "4i", 0.2536, 0, 0.8705], ["Se", "4i", 0.109, 0, 0.9485], ["Se", "4i", 0.3283, 0, 0.6938], ["Se", "4i", 0.3883, 0, 0.3337]], "relaxed_in": "r²SCAN+rVV10", "starting_structure": "a calculated one from the Alexandria database"}, "ground_state": {"method": "r²SCAN+rVV10", "program": "our DFT code", "energy_above_hull_meV_per_atom": 110, "magnetic_order": "antiferromagnetic", "kind_of_order_is_decided_in_this_method": false}, "notes_on_the_results": {"notes": ["The remaining notes are on the crystal's structure and ground state.", "The magnetic order is undecided, since the lowest states are too close to rank with confidence."]}, "run_times": {"this_property": ["Our DFT code, r²SCAN+rVV10 single point with Bader charges (20 atoms, 320 k-points, spin-polarised): 65 s on 16 vCPUs (AMD EPYC)."]}}